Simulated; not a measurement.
{"formula": "La2CoPt3As4", "space_group": "P-4m2", "property": "magnetocrystalline anisotropy and orbital moments", "method": {"name": "r²SCAN with spin–orbit coupling, in the projected form, by second variation, summed by tetrahedra", "program": "dft", "known_error": "On 20 ferromagnetic metals in our tests, given their measured structures and orders, it had the measured easy direction for 16 and the anisotropy constant within a factor of two for 10, but another order can reverse its sign. r²SCAN has no unique form for spins that can tilt. On 60 random magnets with small cells, in the DFT code but with smearing, older PAW data and coarser k-meshes, the spin–orbit part in its multicollinear form, which we trust less, differed from the projected form's by a median of 21%, and had the other sign for 6. In the projected form, second variation came within 10% of self-consistent runs for 56 of the 58 of those that had both."}, "notes": ["These values belong to the calculated collinear order, which may well not be the real one, and another order would have others.", "The anisotropy is for 0 K, and includes the dipolar energy. We haven't tested the orbital moments against measurements.", "An element's sites are numbered as they come in the structure.", "The remaining notes are on the crystal's structure and ground state.", "r²SCAN puts the magnetic metals Cr, Fe and Co too low in energy beside many of their compounds, so one that has been made can seem unstable, most of all where that element is among its competing phases.", "r²SCAN can give a metal moments that are too large, or that the real one lacks, and can choose the wrong order."], "caution": "Some of these results are doubtful; see the notes after them.", "structure": {"cell": {"a": 4.417, "c": 9.904}, "sites": [["La", "2g", 0, 0.5, 0.2462], ["Co", "1a", 0, 0, 0], ["Pt", "1b", 0.5, 0.5, 0], ["Pt", "2g", 0, 0.5, 0.6193], ["As", "1c", 0.5, 0.5, 0.5], ["As", "1d", 0, 0, 0.5], ["As", "2g", 0, 0.5, 0.8721]], "relaxed_in": "r²SCAN", "starting_structure": "a calculated one from the Alexandria database"}, "values": {"anisotropy_constant_MJ_per_m3": -0.051, "anisotropy_energy_meV_per_magnetic_atom": -0.061, "easy_plane_at_right_angles_to": "c", "direction_is_clear_of_the_k_point_error": false, "spin_magnetisation_T": 0.09, "orbital_moments_μB": {"spins along c": {"La": -0.006, "Co": 0.055, "Pt1": 0.033, "Pt2": 0.006}, "spins along a": {"La": -0.006, "Co": 0.045, "Pt1": 0.011, "Pt2": 0.01}}}, "ground_state": {"method": "r²SCAN", "program": "dft", "energy_above_hull_meV_per_atom": 95, "magnetic_order": "ferromagnetic", "kind_of_order_is_decided_in_this_method": false}, "notes_on_the_results": {"notes": ["Spin–orbit coupling is added to the collinear state by second variation. In r²SCAN the spin moments within atomic spheres are La −0.05, Co 1.67, Pt1 0.11 μB.", "The spins come out lying in the plane at right angles to c. Along c they cost 0.061 meV per magnetic atom more, so K = −0.051 MJ/m³, to within about 0.043 from the k-points and how they are summed. K is too near its error, so which direction is easier isn't settled.", "In meV per magnetic atom, the energy along a less that along c is made of −0.035 from spin–orbit coupling in second variation with smearing, −0.015 from removing the smearing and −0.011 from the dipolar fields between the atoms (without a sample's shape). Half the change in each element's spin–orbit energy is La −0.088, Co −0.043, Pt −0.029, As +0.132. That splits what two elements cause together equally between them, and would add up to the first part if second order were exact.", "Orbital moments are means over a site's atoms, projected on orthogonalised (Löwdin) atomic orbitals, in second variation, and positive where parallel to the atom's spin.", "The anisotropy field 2|K|/M would be 1.43 T, but no field, magnetic hardness or energy product is given as a value, since K's sign isn't settled.", "The elements' parts nearly cancel, so second variation may be far off a self-consistent result.", "The dipolar part is summed over the spin density of the run without spin–orbit coupling. It leaves out each atom's field on itself, taking an atom to be all the points that lie nearest to it. With touching spheres as the atoms, it would be −0.013 meV per magnetic atom, in place of −0.011.", "In its projected form, r²SCAN sees the spin density only along the direction that is being tested, so a tilt of the spins away from that direction has no exchange field.", "The finest k-mesh has 5,832 points. The directions' energies are summed on it by tetrahedra, which have no smearing but converge more slowly with the k-mesh. The density, the spin and orbital moments and the elements' shares have a Gaussian smearing of 0.1 eV. The PAW data and the cutoff, of 627 eV, are the defaults of the DFT code.", "The remaining notes are on the crystal's structure and ground state.", "The magnetic order is undecided, since the lowest states are too close to rank with confidence."]}, "run_times": {"this_property": ["r²SCAN single point (10 atoms, 216 k-points, spin-polarised): 49 s on 4 vCPUs (Intel Xeon).", "NumPy and SciPy, dipolar sum over the spin density: 8 s on 4 vCPUs (Intel Xeon).", "r²SCAN single point with force-theorem magnetic anisotropy, continued from the converged state, 2 runs (10 atoms, 216 k-points, spin-polarised): 6.5 min (1,728-point k-mesh for the non-self-consistent bands) and 14 min (5,832-point k-mesh for the non-self-consistent bands) on 4 vCPUs (Intel Xeon).", "Together these used 85 vCPU-minutes."]}}